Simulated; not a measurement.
{"formula": "V2MoTe6", "space_group": "C2/m", "property": "relaxed structure and formation energy", "method": {"name": "r²SCAN+rVV10", "program": "dft", "known_error": "On layered crystals in our tests, it missed measured formation enthalpies by 0.08 eV per atom and volumes by 1.9% on average. Its competing phases and elements may have used any of our builds. Put on one zero, their energies agreed within 0.13 meV per atom in nine of ten, but about one magnetic run in fifty ended in another state."}, "notes": ["The values with spin–orbit coupling rest on a further run, with no atom moved and the spins started along c. All the others leave it out.", "The hull is built from a list of measured and predicted phases of these elements, in the same method. Most of those were relaxed by a learned potential and then loosely by DFT, which in a few left the potential's cell as it was.", "In our tests the cohesive energies of 22 transition metals missed by 0.4 eV per atom on average, and a compound carries its elements' errors in proportion.", "A label such as Te1 counts that element's sites, in the structure's order.", "The formation energy is relative to bcc V, bcc Mo and trigonal Te.", "r²SCAN+rVV10 can give a metal moments that are too large, or that the real one lacks, and can choose the wrong order."], "caution": "Some of these results are doubtful; see the notes after them.", "structure": {"cell": {"a": 17.423, "b": 3.571, "c": 8.149, "beta": 113.23}, "sites": [["V", "4i", 0.3482, 0, 0.6988], ["Mo", "2a", 0, 0, 0], ["Te", "4i", 0.1687, 0, 0.0764], ["Te", "4i", 0.1729, 0, 0.5685], ["Te", "4i", 0.495, 0, 0.2528]], "relaxed_in": "r²SCAN+rVV10", "before_relaxation": {"source": "a calculated one from the Alexandria database", "space_group": "C2/m", "cell": {"a": 17.902, "b": 3.561, "c": 8.281, "beta": 114.92}, "sites": [["V", "4i", 0.356, 0, 0.726], ["Mo", "2a", 0, 0, 0], ["Te", "4i", 0.1664, 0, 0.0624], ["Te", "4i", 0.1818, 0, 0.5482], ["Te", "4i", 0.4974, 0, 0.2555]]}}, "values": {"formation_energy_eV_per_atom": -0.345, "energy_above_hull_meV_per_atom": 122, "cohesive_energy_eV_per_atom": 3.78, "band_gap_eV": 0.0, "states_at_fermi_level_per_eV_per_atom": 0.18, "unenhanced_sommerfeld_coefficient_mJ_per_K2_per_mol_of_atoms": 0.43, "density_g_per_cm3": 6.87, "volume_Å3_per_atom": 25.88, "magnetic_order": "antiferromagnetic", "kind_of_order_is_decided_in_this_method": true, "net_moment_μB_per_formula_unit": 0.0, "formation_energy_with_spin_orbit_eV_per_atom": -0.341, "band_gap_with_spin_orbit_eV": 0.0, "states_at_fermi_level_with_spin_orbit_per_eV_per_atom": 0.19, "dimensions_of_bonding": 2, "is_polar": false, "nearest_neighbours_Å": {"V–Te": 2.6, "Mo–Te": 2.75}, "neighbours": {"V": "6 Te at 2.60 to 2.81 Å and 2 Mo at 3.33 Å [VTe₆ octahedron, angles 82 to 107°]", "Mo": "6 Te at 2.75 Å and 4 V at 3.33 Å [MoTe₆ octahedron, angles 80 to 100°]", "Te1": "2 V at 2.66 Å and 1 Mo at 2.75 Å", "Te2": "3 V (2 at 2.73 and 1 at 2.81 Å)", "Te3": "1 V at 2.60 Å and 2 Mo at 2.75 Å"}, "shortest_distances_of_other_pairs_Å": {"V–V": 3.57, "Mo–Mo": 3.57}, "lowest_mixture_of_other_formulas": [{"formula": "VTe2", "space_group": "Pa-3", "share_of_atoms": 0.667, "formation_energy_eV_per_atom": -0.547, "structure_is_by_analogy": true}, {"formula": "MoTe2", "space_group": "P6_3/mmc", "share_of_atoms": 0.333, "formation_energy_eV_per_atom": -0.306, "structure_is_from": "the Materials Project"}], "energy_above_that_mixture_meV_per_atom": 122}, "notes_on_the_results": {"notes": ["DFT reaches this structure both by itself and after a learned potential has taken the relaxation's first steps. No distortion of lower symmetry was looked for, except any that an order of spins or orbitals brings, so the crystal may be unstable against one.", "The states at the Fermi level are averaged over about 0.1 eV. Its bands overlap so little that this average may be what gives it most of them, so they and the Sommerfeld coefficient are only rough.", "Through its 6 Te, V shares edges with 4 V and 2 Mo. Through its 6 Te, Mo shares edges with 4 V and 2 Mo.", "The strongest bonds, judged by their lengths, form layers, and the shortest contact between those is Te–Te at 3.94 Å.", "Another structure of this formula, one from OQMD in space group C2/m too, lies 4 meV per atom below the crystal, which counts as a tie, and has nearly the same volume.", "Against the structure on which the magnetic orders were first compared, the lowest one's relaxation shifts atoms by up to 0.11 Å.", "It has no gap, as the valence and conduction bands overlap, by at least 0.08 eV.", "With spin–orbit coupling it has no gap, as the valence and conduction bands touch. Without it there is none, as they overlap by at least 0.08 eV.", "Its bands, in r²SCAN+rVV10, touch or overlap only slightly, and that functional can close a real gap."]}, "run_times": {"relaxation_and_ground_state": ["The learned potential PET-OMat, first guess at the structure, which DFT may not use (9 atoms): 14 s on 4 vCPUs (Intel Xeon).", "r²SCAN+rVV10 single point, 2 runs (9 atoms, 40 k-points, spin-polarised): 65 to 74 s each on 4 vCPUs (AMD EPYC).", "r²SCAN+rVV10 relaxation, 6 runs (9 atoms, spin-polarised): from 15 s (64 k-points, 6 steps) to 54 s (192 k-points, 11 steps) on 16 vCPUs (AMD EPYC), summing to 3.9 min.", "r²SCAN+rVV10 single point, 16 runs (light settings): from 8 s (9 atoms, 192 k-points) to 37 s (18 atoms, 96 k-points, spin-polarised) on 16 vCPUs (AMD EPYC), summing to 5.0 min.", "r²SCAN+rVV10 single point with band energies, 3 runs (9 atoms, 405 k-points, spin-polarised): from 36 s (bands at 30 k-points) to 67 s (bands at 241 k-points) on 16 vCPUs (AMD EPYC), summing to 2.4 min.", "r²SCAN+rVV10 single point with density of states (9 atoms, 80 k-points, 640-point k-mesh for the density of states, spin-polarised): 51 s on 16 vCPUs (AMD EPYC).", "r²SCAN+rVV10+SOC single point with density of states (9 atoms, 80 k-points, 640-point k-mesh for the density of states): 6.2 min on 16 vCPUs (AMD EPYC).", "r²SCAN+rVV10+SOC single point with band energies (9 atoms, 80 k-points, bands at 13 k-points): 42 s on 16 vCPUs (AMD EPYC).", "Together these used 5.3 vCPU-hours."]}}